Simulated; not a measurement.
{"title": "H• breaking the Si–Si back bond of (*Ge)(*GeF)(*Si)SiF, on Si₀.₅Ge₀.₅(100)-(2×1), with one F on each dimer atom, at site 2", "sort": "a radical's attack on a back bond", "process": "chemical etching, by neutral molecules or atoms in a vacuum, with no ions, light or solvent", "equation": "(*Ge)(*GeF)(*Si)SiF + H(g) → (*Ge)(*GeF)SiHF + *Si•", "notation": "A star marks an atom that is bound to the rest of the solid, a dot a dangling bond, and (g) one molecule or atom in the gas.", "surface": "Si₀.₅Ge₀.₅(100)-(2×1), with one F on each dimer atom. It was made from the H-ended face, with F in place of each H.", "molecules": ["H, hydrogen atom"], "series": [{"series": "A radical breaks one of a surface atom's bonds (the surface: Si₀.₅Ge₀.₅(100)-(2×1), with one F on each dimer atom; the site: 2; the bond: to *Si (a back bond); the atom's end groups: F; the atom's bonds to the solid: 3; the atom that the radical attacks: the reacting one)", "what_changes": "the etchant", "here": "H"}, {"series": "A radical breaks one of a surface atom's bonds (the etchant: H; the surface: Si₀.₅Ge₀.₅(100)-(2×1), with one F on each dimer atom; the site: 2; the atom's end groups: F; the atom's bonds to the solid: 3; the atom that the radical attacks: the reacting one; the kind of bond: one to the solid)", "what_changes": "the bond", "here": "to *Si (a back bond)"}, {"series": "A radical breaks one of a surface atom's bonds (the etchant: H; the atom's end groups: F; the atom's bonds to the solid: 3; the atom that the radical attacks: the reacting one; the kind of bond: one to the solid)", "what_changes": "the surface and its site, and where an atom has unlike bonds the one that breaks", "here": "Si₀.₅Ge₀.₅(100)-(2×1), with one F on each dimer atom; site 2; (*Ge)(*GeF)(*Si)SiF; bond to *Si (a back bond)"}, {"series": "A radical breaks one of a surface atom's bonds (the etchant: H; the surface: Si₀.₅Ge₀.₅(100)-(2×1), with one F on each dimer atom; the site: 2; the atom's end groups at first: F; the atom that the radical attacks: the reacting one; the kind of bond: one to the solid; the earlier steps' gas: F₂)", "what_changes": "the number of earlier steps on that atom, and where an atom has unlike bonds the one that breaks", "here": "0, (*Ge)(*GeF)(*Si)SiF, bond to *Si (a back bond)"}, {"series": "A radical breaks one of a surface atom's bonds (the etchant: H; the surface: Si₀.₅Ge₀.₅(100)-(2×1), with one X on each dimer atom; the site: atom 49, (*Ge)(*GeX)(*Si)SiX; the bond: to *Si (a back bond); the atom's end groups: X; the atom's bonds to the solid: 3; the atom that the radical attacks: the reacting one)", "what_changes": "the halogen X", "here": "F"}], "method": {"slab": "The slab was cut from the bulk crystal, with 7 atomic layers and an H-capped back. The lowest 2 layers and their H are held. For this record DFT relaxed all but the 32 held atoms of the slab's 80 (Ge₂₈Si₂₈H₁₆F₈), in a periodic cell of 11.07 by 11.07 Å at 90° (1.22 nm²) that is 25 Å high. The cell's sides and the held atoms' places were set beforehand, with our DFT code, another plane-wave PAW code.", "dft": "Plane-wave PAW DFT in VASP 6.6.1, with a cutoff of 500 eV, a 2×2 mesh of k-points shifted from Γ by 0.5 and 0.5 of a step, Gaussian smearing of 0.01 eV and a dipole correction. Each gas is one molecule in a box, at the same cutoff. The PAW datasets are VASP's F_GW_new, Ge_GW, Ge_d, H_GW and Si, whose projectors are applied in real space on slabs. Of an element's two, the one with the d shell as valence is for its atoms in the bonds that the search named, those that leave, those bound to N, O or F before the step, and a gas's. Structures were converged on r²SCAN+rVV10's own forces, to 0.03 eV/Å unless a doubt says otherwise, by our optimiser, in which a learned potential only chooses the next point. Each energy is then a single point from a fresh start, with its total moment held at a whole number. Where a closed shell on a slab had orbitals that polarise easily, or a narrow gap, a start with opposed moments was tried too, and a triplet if that won, if the gap was narrow or, in r²SCAN+rVV10, if one atom had filled and empty levels close together. A molecule with a small gap was tried at other total moments. Other methods began from r²SCAN+rVV10's moments, and on a slab kept an open shell's total. The lowest state is given, and that search can miss a lower one. The values in HSE06-D3(BJ), rev-vdW-DF2 and RPBE are such single points on r²SCAN+rVV10's structures, and not those methods' own minima or saddles. RPBE has no dispersion term, so can put a state that dispersion binds, as it does a large adsorbed molecule, far too high. Short launches in RPBE start each run, seed its spins, and print the charges of r²SCAN+rVV10's orbitals, which they then hold still. Their energies and forces, of which VASP can warn, aren't used. HSE06's exact exchange is on VASP's coarser grid (PRECFOCK = Fast), which by an estimate puts about 1% of such cases off by 0.02 to 0.05 eV, or over 10% of a small value.", "search": "Paths were searched with the potential PET-MAD (PET-MAD-S 1.6, learned from r²SCAN without spin), with D3(BJ) added. From 1 choice of reacting atoms it relaxed 80 poses with the bonds half made, tried to climb from 2 of them to saddles, and drove the bonds from 26 other starts, and found 2 paths, repeats included. The lowest paths, if any, were then tried in DFT. A lower path, or another reaction altogether, may exist. Any barrier between the gas and the path's start wasn't searched for in DFT. Beside those counts, a second search from 23 new starts, with another learned potential, offered DFT no further path. Paths that begin after some other reaction were refused. That was so for 22 of the first search's tries, so another reaction may come first. The lowest product was also sought by a second search, from new starts. Products with no other broken bond were also sought from every side of the bond. The searches for paths gave DFT none of this step. In a further try DFT led the etchant to the bond along 5 open lines, which PET-MAD had helped to choose. On a line, one of the etchant's atoms was held near points 0.2 Å apart while the rest relaxed roughly, and was then let go. Saddles were sought freely from the humps of any line that ended as asked. Of 5 starts, 2 gave the step's new bonds with no other change, and 3 took the etchant to another atom or bond. The path that is given came from that try.", "clusters": "A value “on a cluster” is the slab's in HSE06-D3(BJ), plus the named method's less HSE06-D3(BJ)'s on H16FGe4Si5, which is cut from each structure around the reacting atoms, with H on its 15 cut bonds. A gas is its own cluster. Those runs are PySCF's, all-electron and scalar-relativistic (X2C), with density fitting and no counterpoise correction. The functionals are in x2c-TZVPPall with added diffuse functions, and the VV10 and rVV10 terms are evaluated on densities that were converged without them. Whatever the cluster leaves out, such as most of a molecule's binding by dispersion, stays the hybrid's. As a test of the cut, the change from r²SCAN+rVV10 to HSE06-D3(BJ) in the reaction energy differs by 0.02 eV between cluster and slab, or 1% of that value. In six steps of deposition, ωB97M-V's values on a cluster lay a mean 0.07 eV (6%) from its values on the whole slab in our DFT code, mostly binding more, and 0.19 eV (25%) for one adsorption.", "zero_point_terms": "They are harmonic, from the vibrations of 9 atoms at and around the reacting bonds, with all the others held. DFT's are from central differences of 0.03 Å, which soften the turning of an X–H, so that a free H₂'s or HF's reads up to about 200i cm⁻¹. "}, "known_errors": ["For five abstractions of H from silanes and germane by H or Br atoms in the gas, whose measured activation energies are 0.03 to 0.22 eV, r²SCAN+rVV10 and HSE06-D3(BJ) gave no barrier, and CCSD(T) on r²SCAN+rVV10's paths was 67% too low, so all missed our mark. The highest step of one atom's removal didn't predict the measured activation energies of eight whole etches of Si and SiO₂, and missed our mark. Three of those, all by halogens or their atoms, had a stage for which no path to a stable product was found, and the other five were off by 0.8 eV on average (about 80%). These checks, and any counts of repeated searches, are from calculations in our DFT code, another code. The quickest 26 of 28 steps that were searched afresh in both codes had the same sort of outcome, though in one a search found only a part of the path. Their r²SCAN+rVV10 barriers and other energies differed by a mean 0.018 eV (under 2%), and by at most 0.05 eV but for two reaction energies (0.13 and 0.28 eV), whose searches probably found different products. The other 2 weren't compared.", "In a random 44 steps with a whole barrier, a harder search from another seed moved that by a mean 0.04 eV (3%), and lowered no highest saddle by over 0.05 eV, but in two it found only a barrier 0.3 or 0.5 eV (5 or 48%) higher. Of eight with a partial or stray path, it lowered one by 1.05 eV (75% of those barriers' mean). Of 11 with no barrier, it gave a saddle in one. ", "Energies are electronic ones, extrapolated to no smearing, with no zero-point, thermal or entropy terms and no spin–orbit coupling. They hold for this slab and coverage, and the slab's size wasn't varied for this case."], "doubts": ["Semilocal DFT spreads an unpaired electron too widely, which usually lowers a radical's barriers, and can remove them.", "The alloy is one random arrangement, with each layer half Ge and every dimer Si–Ge, whereas Ge gathers at a real face."], "reacting_bonds": {"mechanism_searched": "The radical binds to the reacting Si atom, and the bond parts. An attack on the bond's other atom is another step.", "site_and_mechanism": "directly", "bonds_to_form": ["Si49–H81"], "bonds_to_break": ["Si49–Si42"]}, "outcome": "No barrier was found along this path. DFT followed it to the reacted state. It starts 0.04 eV below the reactants apart, with the gas's nearest atom 2.7 Å from one of the surface's. The etchant was led in along one line, and was let go 1.9 Å from the atom at which it was aimed. From any point to a later one the energy rose by no more than 0.01 eV. A free etchant may well be drawn to another atom first.", "values": [{"quantity": "barrier from the path's start to its end", "definition": "No saddle was found, in r²SCAN+rVV10. The other methods didn't test that.", "eV": {"r²SCAN+rVV10": 0.0}}, {"quantity": "reaction energy", "definition": "The energy of the path's end less that of the reactants apart. It's negative where the step releases energy. The product is the minimum in which this path ends, and may not be the lowest.", "eV": {"r²SCAN+rVV10": -1.16, "HSE06-D3(BJ)": -1.05, "rev-vdW-DF2": -1.24, "RPBE": -1.0, "ωB97M-V on a cluster": -1.13}, "agreement": "The slab's 3 methods with dispersion agree on the sign, and span 0.19 eV, or 16% of r²SCAN+rVV10's value. RPBE, without dispersion, has the same sign as r²SCAN+rVV10.", "zero_point_term_to_add_eV": {"r²SCAN+rVV10": 0.2}}, {"quantity": "reaction energy to the lowest product found", "definition": "The same equation's energy, to the lowest product of a separate search over sites and conformers, which a learned potential proposed and DFT relaxed. No path to that product was calculated. This case's series take this value. Its route or site: directly. In it Si42 is bonded to Si37, Si34 and Ge50; Si49 is bonded to H81, F73, Ge41 and Ge52; H81 is bonded to Si49.", "eV": {"r²SCAN+rVV10": -1.22, "HSE06-D3(BJ)": -1.1, "rev-vdW-DF2": -1.33, "RPBE": -1.08}, "agreement": "The slab's 3 methods with dispersion agree on the sign, and span 0.23 eV, or 19% of r²SCAN+rVV10's value. RPBE, without dispersion, has the same sign as r²SCAN+rVV10."}], "states": {"about": "All of these are r²SCAN+rVV10's, unless a key names another method. An atom's number is its place in the cell, and a bonded neighbour is any atom within about 1.3 times the sum of the covalent radii, which at a saddle can be a mere contact. Energies count from the surface before the step, with any arriving gas far away. Stiff vibrations are the harmonic ones above 1300 cm⁻¹, of the atoms around the reacting bonds alone. An atom's moment is that within its Voronoi cell. A slab's gap and edges are those of the whole thin slab at its k-points, surface states and underside included, so they aren't the material's own. Those points omit Γ, so they can overstate even the slab's gap, and serve only to compare states. The dipole is the whole cell's, and is positive where its positive end is on top. Bader's charges are left out where their basins were doubtful, and on a slab with covalent bonds between like atoms, where their signs can mislead. Hirshfeld's are on another scale, and are usually several times smaller. ", "in_order": [{"state": "the surface before the step", "is": "a minimum", "lengths_Å": {"Si49–Si42": 2.35}, "bonded_neighbours_Å": {"Si42": "Si49 2.35, Si37 2.36, Si34 2.37, Ge50 2.40", "Si49": "F73 1.59, Si42 2.35, Ge41 2.39, Ge52 2.47"}, "hirshfeld_charges_e": {"Si42": -0.01, "Si49": 0.22}, "gap_eV": {"r²SCAN+rVV10": 1.41, "HSE06-D3(BJ)": 1.82}, "band_edges_from_the_vacuum_eV": {"r²SCAN+rVV10": {"highest_filled": -7.05, "lowest_empty": -5.64}, "HSE06-D3(BJ)": {"highest_filled": -7.38, "lowest_empty": -5.55}}, "dipole_e_Å": -1.4}, {"state": "the arriving gas", "is": "an atom of H", "bonded_neighbours_Å": {"H81": "none"}, "hirshfeld_charges_e": {"H81": 0.0}, "moments_muB": {"molecule": 1.0, "H81": 1.0}}, {"state": "the path's start", "is": "no minimum, but the outer end of the line along which the etchant was led", "energy_eV": -0.04, "lengths_Å": {"Si49–H81": 3.91, "Si49–Si42": 2.35}}, {"state": "the path's end", "is": "a minimum", "energy_eV": -1.16, "lengths_Å": {"Si49–H81": 1.48, "Si49–Si42": 3.41}, "stiff_vibrations_per_cm": [2197], "bonded_neighbours_Å": {"Si42": "Si37 2.33, Si34 2.34, Ge50 2.39", "Si49": "H81 1.48, F73 1.60, Ge41 2.42, Ge52 2.44", "H81": "Si49 1.48"}, "hirshfeld_charges_e": {"Si42": 0.03, "Si49": 0.27, "H81": -0.05}, "moments_muB": {"cell": 1.0, "Si42": 0.57}, "gap_eV": {"r²SCAN+rVV10": 0.7, "HSE06-D3(BJ)": 1.03}, "dipole_e_Å": -1.29}]}, "structures": {"about": "Positions in Å of the reacting groups and the atoms that hold them, with the vacuum along +z. The minima and saddles are r²SCAN+rVV10's. The slab is periodic in its plane, so two bonded atoms may be printed a cell apart.", "the path's start": "Si34 5.54 8.31 12.62; Si37 8.28 5.54 12.39; Ge41 4.21 4.12 13.98; Si42 6.96 6.85 13.85; Si49 6.05 5.11 15.14; Ge50 8.80 7.78 15.09; Ge52 7.77 3.33 15.12; F73 5.71 5.54 16.64; H81 4.22 4.32 18.51", "the path's end": "Si34 5.53 8.33 12.59; Si37 8.26 5.54 12.38; Ge41 4.26 4.10 14.03; Si42 6.99 6.92 13.75; Si49 5.84 4.47 15.83; Ge50 8.77 7.77 15.10; Ge52 7.84 3.22 15.19; F73 6.06 5.95 16.39; H81 5.31 3.67 16.97"}, "run_times": ["search for the step's paths with the learned potential PET-MAD and D3(BJ), 2 runs (81 atoms): 248 to 1,382 s each on 16 vCPUs (AMD EPYC).", "starts for a second search with the learned potential PET-MAD and D3(BJ), 2 runs (81 atoms): 98 to 108 s each on 8 vCPUs (AMD EPYC, Intel Xeon).", "searches for saddles and their ends with a learned potential, and not DFT, 2 runs (81 atoms): 43 to 129 s each on one shared H100.", "search for the lowest product with the learned potential PET-MAD and D3(BJ) (81 atoms): 202 s on 16 vCPUs (AMD EPYC).", "single points of a molecule or a capped cluster in HSE06-D3(BJ), ωB97M-V, r²SCAN+rVV10, in a triple-zeta basis, in PySCF, 4 runs (25 to 29 atoms): 291 to 1,049 s each on 16 vCPUs (AMD EPYC).", "single points of a molecule or a capped cluster in HSE06-D3(BJ), ωB97M-V, r²SCAN+rVV10, in a triple-zeta basis, in PySCF (1 atoms): 7 s on 8 vCPUs (Intel Xeon).", "search for open lines to the bond with the learned potential PET-MAD and D3(BJ) (81 atoms): 249 s on 16 vCPUs (AMD EPYC).", "first guesses at the step's saddles with the learned potential PET-MAD and D3(BJ) (81 atoms): 152 s on 16 vCPUs (AMD EPYC).", "relaxations with a learned potential, and not DFT (81 atoms): 12 s on one shared H100.", "checks of the proposed structures with the learned potential PET-MAD and D3(BJ) (81 atoms): 18 s on 8 vCPUs (AMD EPYC).", "search for an intact product with the learned potential PET-MAD and D3(BJ) (81 atoms): 264 s on 16 vCPUs (AMD EPYC)."]}